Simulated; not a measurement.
{"material": "amorphous Hf₀.₈Be₀.₂O₁.₈ on 4H-SiC", "family": "amorphous insulators on GaN and silicon carbide", "design": {"channel": "4H-SiC", "host": "Hf", "guest": "Be", "share": 0.2, "nitrogen": 0}, "what": "one cell of amorphous Hf₀.₈Be₀.₂O₁.₈", "formula": "Be7Hf28O63", "method": "Quenched from the melt with the learned potential PET-MAD, which also gave the vibrations, and relaxed with its cell in r²SCAN (our DFT code). The gap with vibrations is from one snapshot, so its difference from the gap at rest is noisy. A gap is at Γ. It passes over one filled level for every 20 anions, and up to as many empty ones that are spread over fewer than ten atoms. The optical permittivity is from r²SCAN in VASP.", "check_against_measurements": {"summary": "Barriers for holes were compared with 18 photoemission values from three groups, mostly of simple oxides on GaN. A change of insulator within one group's values was 0.63 eV off, against 1.03 eV for predicting no change, but among the metal oxides alone it was hardly better than predicting no change. Barriers for electrons failed the same check (1.6 eV off, no better than no change), and oxynitrides, the interface's own dipole and the other properties are unchecked.", "properties": {"barrier for holes": {"bar": "missed, with an error in a change of 0.63 eV, where 0.5 was allowed and predicting no change gives 1.03", "least_change_taken_as_resolved": "0.65 eV"}}, "failed": {"barrier for electrons": "an error in a change of 1.63 eV, against a bar of 0.50 and 1.60 for predicting no change"}}, "caveats": ["The hybrid's gaps of these glasses can miss those of real films by about 2 eV either way. Silica's is 9.9 eV against a measured 8.9 (Afanas'ev and Stesmans, 2000), and MgO's barriers on GaN are 2.3 eV for holes and 0.1 for electrons, against a measured 1.2 and 2.8 (Supardan and colleagues, 2019)."], "caution": "Some of these results are doubtful; see the notes after them.", "quench_ps": 14.1, "partly_crystallised": false, "density_g_cm3": 8.467, "optical_permittivity_zz": 4.108, "gap_ev": {"r2scan": 4.428, "hse06": 5.539, "dielectric_dependent_pbe0": 6.237, "dielectric_dependent_pbe0_with_vibrations": 6.069}, "cations": {"Be": {"anions_around": 3.857, "median_bond_angstrom": 1.63}, "Hf": {"anions_around": 6.464, "median_bond_angstrom": 2.106}}, "largest_force_left_ev_angstrom": 0.032, "structure_from_learned_potential": {"lattice_angstrom": [[10.646, 0.0, 0.0], [0.0, 10.646, 0.0], [0.0, 0.0, 10.646]], "sites_fractional": [["O", 0.2527, 0.1333, 0.6817], ["O", 0.2823, 0.4759, 0.5517], ["O", 0.8298, 0.7804, 0.2947], ["O", 0.5452, 0.7977, 0.7238], ["Be", 0.5157, 0.2073, 0.1894], ["Hf", 0.7832, 0.6861, 0.4625], ["O", 0.6552, 0.6598, 0.9072], ["Hf", 0.3275, 0.1404, 0.0291], ["Hf", 0.885, 0.9646, 0.3496], ["O", 0.4977, 0.034, 0.6625], ["O", 0.9494, 0.8758, 0.091], ["Hf", 0.8676, 0.0086, 0.6484], ["O", 0.4624, 0.4565, 0.3778], ["O", 0.0344, 0.6266, 0.2267], ["O", 0.0753, 0.7028, 0.7988], ["Be", 0.1363, 0.3217, 0.8604], ["O", 0.5043, 0.5159, 0.6468], ["O", 0.8102, 0.6566, 0.6643], ["Hf", 0.6003, 0.9474, 0.2019], ["Hf", 0.1818, 0.79, 0.6552], ["O", 0.7104, 0.5751, 0.3264], ["O", 0.035, 0.2236, 0.843], ["Hf", 0.6164, 0.3014, 0.687], ["O", 0.1084, 0.6441, 0.5623], ["Hf", 0.1777, 0.2784, 0.5823], ["Hf", 0.6101, 0.3712, 0.9898], ["Hf", 0.8292, 0.9644, 0.9615], ["O", 0.2234, 0.4199, 0.2387], ["Be", 0.7358, 0.6705, 0.2144], ["O", 0.6471, 0.9338, 0.0055], ["O", 0.4337, 0.2954, 0.0886], ["O", 0.3083, 0.6468, 0.775], ["O", 0.9192, 0.3939, 0.6626], ["Be", 0.2642, 0.7017, 0.2085], ["Hf", 0.3068, 0.4486, 0.0745], ["Hf", 0.1326, 0.2588, 0.2784], ["Hf", 0.5324, 0.6637, 0.0419], ["O", 0.6839, 0.3534, 0.5144], ["Hf", 0.1258, 0.0456, 0.7941], ["O", 0.9536, 0.9787, 0.8223], ["O", 0.8083, 0.3811, 0.0194], ["Hf", 0.9697, 0.5124, 0.0596], ["Hf", 0.5409, 0.9403, 0.8461], ["Hf", 0.6391, 0.3965, 0.3127], ["Hf", 0.1103, 0.964, 0.1611], ["O", 0.1578, 0.5548, 0.0016], ["O", 0.2303, 0.1178, 0.1993], ["O", 0.0559, 0.3586, 0.4316], ["O", 0.5835, 0.4988, 0.1357], ["O", 0.6914, 0.4391, 0.7925], ["O", 0.4728, 0.0683, 0.1415], ["O", 0.0076, 0.3456, 0.1481], ["O", 0.6535, 0.2619, 0.1499], ["O", 0.9224, 0.563, 0.4696], ["O", 0.2679, 0.652, 0.3469], ["Hf", 0.8718, 0.2871, 0.5086], ["Be", 0.4019, 0.315, 0.3828], ["O", 0.2336, 0.8855, 0.8142], ["O", 0.3465, 0.7917, 0.5441], ["Hf", 0.0982, 0.5537, 0.3876], ["O", 0.6301, 0.2294, 0.8692], ["O", 0.4477, 0.4816, 0.922], ["O", 0.8386, 0.6416, 0.1046], ["O", 0.275, 0.2501, 0.4217], ["O", 0.9583, 0.4815, 0.871], ["O", 0.6104, 0.7566, 0.1816], ["O", 0.3526, 0.6315, 0.1102], ["O", 0.8181, 0.3206, 0.3217], ["O", 0.2363, 0.3048, 0.9633], ["O", 0.7886, 0.1968, 0.6855], ["O", 0.8496, 0.1442, 0.9819], ["O", 0.5641, 0.9349, 0.3831], ["O", 0.4289, 0.8047, 0.9528], ["O", 0.0239, 0.1749, 0.5927], ["O", 0.4296, 0.2844, 0.704], ["O", 0.8262, 0.8711, 0.5197], ["Hf", 0.3511, 0.4672, 0.7482], ["Hf", 0.8654, 0.3076, 0.8386], ["O", 0.5121, 0.2431, 0.3294], ["O", 0.1742, 0.395, 0.7412], ["O", 0.0657, 0.9319, 0.6299], ["O", 0.8362, 0.1, 0.4719], ["Hf", 0.2424, 0.7312, 0.9338], ["O", 0.9871, 0.1221, 0.2462], ["Hf", 0.6369, 0.629, 0.7287], ["Hf", 0.5092, 0.8803, 0.5505], ["Hf", 0.4035, 0.5966, 0.4797], ["Be", 0.3966, 0.1339, 0.7251], ["O", 0.4082, 0.0802, 0.8723], ["O", 0.7306, 0.9581, 0.7816], ["O", 0.212, 0.8112, 0.1227], ["O", 0.7657, 0.0347, 0.2105], ["Be", 0.9285, 0.7379, 0.1809], ["O", 0.1641, 0.0444, 0.9836], ["O", 0.0588, 0.9056, 0.3302], ["Hf", 0.8455, 0.2272, 0.1553], ["Hf", 0.978, 0.5721, 0.6935], ["O", 0.5921, 0.6979, 0.5151]]}, "structure_after_r2scan": {"lattice_angstrom": [[10.724, 0.155, -0.19], [0.155, 10.435, 0.387], [-0.19, 0.387, 10.657]], "sites_fractional": [["O", 0.2591, 0.128, 0.6794], ["O", 0.2716, 0.4834, 0.5343], ["O", 0.8312, 0.777, 0.2998], ["O", 0.5459, 0.8037, 0.7262], ["Be", 0.5174, 0.2064, 0.1761], ["Hf", 0.7754, 0.6787, 0.4691], ["O", 0.6498, 0.622, 0.9135], ["Hf", 0.3245, 0.1412, 0.0218], ["Hf", 0.9013, 0.9578, 0.3641], ["O", 0.5148, 0.0598, 0.6649], ["O", 0.9541, 0.8691, 0.0936], ["Hf", 0.8599, 0.9897, 0.6545], ["O", 0.4656, 0.4623, 0.382], ["O", 0.0324, 0.6209, 0.2281], ["O", 0.059, 0.7076, 0.7883], ["Be", 0.1066, 0.3555, 0.8564], ["O", 0.4773, 0.5406, 0.6496], ["O", 0.8006, 0.6423, 0.6684], ["Hf", 0.6118, 0.9466, 0.2096], ["Hf", 0.1752, 0.8004, 0.6525], ["O", 0.7087, 0.5678, 0.3358], ["O", 0.0337, 0.2298, 0.8451], ["Hf", 0.6103, 0.2638, 0.6854], ["O", 0.1034, 0.6619, 0.5586], ["Hf", 0.1964, 0.2899, 0.5767], ["Hf", 0.6103, 0.375, 0.9788], ["Hf", 0.8339, 0.9621, 0.9637], ["O", 0.2711, 0.3845, 0.233], ["Be", 0.7398, 0.6697, 0.2246], ["O", 0.6554, 0.9249, 0.0137], ["O", 0.441, 0.2896, 0.0621], ["O", 0.2908, 0.6555, 0.7763], ["O", 0.8956, 0.3949, 0.6715], ["Be", 0.2712, 0.6991, 0.1985], ["Hf", 0.3133, 0.4484, 0.0614], ["Hf", 0.1422, 0.2505, 0.2831], ["Hf", 0.5398, 0.6658, 0.049], ["O", 0.6775, 0.3337, 0.5177], ["Hf", 0.1137, 0.065, 0.7824], ["O", 0.955, 0.9775, 0.8264], ["O", 0.8076, 0.3842, 0.0159], ["Hf", 0.9703, 0.5182, 0.0623], ["Hf", 0.5479, 0.9417, 0.8517], ["Hf", 0.6334, 0.3873, 0.3147], ["Hf", 0.1117, 0.965, 0.1591], ["O", 0.1544, 0.5683, 0.0138], ["O", 0.2331, 0.113, 0.1933], ["O", 0.0673, 0.3663, 0.4233], ["O", 0.5768, 0.4869, 0.1351], ["O", 0.6716, 0.4217, 0.7786], ["O", 0.4763, 0.0624, 0.1389], ["O", 0.0153, 0.3496, 0.154], ["O", 0.6574, 0.253, 0.1478], ["O", 0.9253, 0.5587, 0.4831], ["O", 0.2669, 0.6568, 0.3379], ["Hf", 0.8768, 0.2886, 0.5189], ["Be", 0.3825, 0.3298, 0.3472], ["O", 0.2211, 0.8937, 0.8106], ["O", 0.34, 0.8104, 0.5424], ["Hf", 0.1009, 0.5642, 0.4012], ["O", 0.6421, 0.2144, 0.878], ["O", 0.4419, 0.4875, 0.9138], ["O", 0.8315, 0.6442, 0.1106], ["O", 0.2821, 0.2384, 0.4246], ["O", 0.9817, 0.4614, 0.8785], ["O", 0.6069, 0.7531, 0.1935], ["O", 0.3598, 0.6305, 0.105], ["O", 0.8192, 0.3187, 0.3255], ["O", 0.2336, 0.3239, 0.9429], ["O", 0.7952, 0.1795, 0.6928], ["O", 0.8643, 0.1392, 0.9965], ["O", 0.5646, 0.9426, 0.3866], ["O", 0.4334, 0.8059, 0.9457], ["O", 0.0397, 0.1968, 0.606], ["O", 0.4194, 0.2932, 0.7043], ["O", 0.8227, 0.8606, 0.522], ["Hf", 0.3377, 0.4734, 0.7501], ["Hf", 0.8588, 0.3001, 0.8436], ["O", 0.4979, 0.2513, 0.3081], ["O", 0.1533, 0.4195, 0.723], ["O", 0.0504, 0.9452, 0.6217], ["O", 0.8574, 0.0976, 0.4816], ["Hf", 0.2439, 0.7417, 0.9342], ["O", 0.9976, 0.1172, 0.2566], ["Hf", 0.6289, 0.6205, 0.7301], ["Hf", 0.502, 0.8915, 0.5524], ["Hf", 0.4063, 0.6043, 0.4711], ["Be", 0.3946, 0.1382, 0.7293], ["O", 0.4117, 0.079, 0.8739], ["O", 0.7328, 0.9398, 0.7908], ["O", 0.2185, 0.817, 0.1161], ["O", 0.7758, 0.0338, 0.2264], ["Be", 0.9273, 0.7353, 0.1856], ["O", 0.1651, 0.0496, 0.977], ["O", 0.0677, 0.886, 0.3283], ["Hf", 0.847, 0.2278, 0.1637], ["Hf", 0.9848, 0.5667, 0.6913], ["O", 0.5844, 0.7064, 0.5145]]}, "notes_on_the_results": {"known_limit": "Against 12 measured cases on GaN and SiC, ten of this method's conduction edges were within about 0.8 eV, as often high as low. MgO's was about 3 eV too low, and that of an oxide of Al and Ti 1.5 eV too high. So a change in the barrier for electrons between insulators was no better than predicting none. "}, "run_times": ["r²SCAN and HSE06 on the channel's crystal in our DFT code (8 atoms): 8 s on 16 vCPUs (Intel Xeon).", "melt, quench and vibrations of the glass with PET-MAD, 6 runs (98 atoms): 2,570 to 3,251 s each on 4 vCPUs (AMD EPYC).", "r²SCAN relaxation of the glass in our DFT code, 6 runs (98 atoms): 114 to 414 s each on 16 vCPUs (AMD EPYC, Intel Xeon).", "levels of the glass in our DFT code, once with HSE06 and twice with dielectric-dependent PBE0, 6 runs (98 atoms): 385 to 1,327 s each on 16 vCPUs (AMD EPYC, Intel Xeon).", "melt and quench of the insulator on the channel with PET-MAD, 10 runs (278 atoms): 1,221 to 2,126 s each on 16 vCPUs (AMD EPYC).", "r²SCAN relaxation of the stack in our DFT code, 10 runs (374 atoms): 229 to 441 s each on 16 vCPUs (AMD EPYC, Intel Xeon)."]}